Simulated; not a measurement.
{"formula": "Ta2C", "space_group": "P-3m1", "property": "dilute substitutional solute", "of": {"solute": "Fe"}, "method": {"name": "r²SCAN supercell, relaxed in a fixed cell and corrected for its strain", "program": "dft", "known_error": "In pure non-magnetic metals, plain r²SCAN missed 22 measured heats of solution by 0.13 eV on average and up to 0.5, 32 changes of volume by 0.6 Å³ and up to 3.8, with transition metals' the worst, and 18 bindings with a vacancy by 0.07 eV and up to 0.2, and all three heats at saturation were 0.3 to 0.7 eV too high; no compound was checked."}, "notes": ["One atom of Fe took the place of one of Ta or C in a supercell of 54 atoms that repeats every 9.3 Å, and the atoms were relaxed in the fixed cell. Each of two unlike sites was calculated.", "No site between the atoms was calculated. Each relaxation kept its starting symmetry, so a lower form with less would have been missed. Zero-point motion and the entropy of vibrations are left out.", "The values leave out spin–orbit coupling."], "caution": "The crystal's structure or ground state is in some doubt; see the notes after the results.", "structure": {"cell": {"a": 3.11, "c": 4.943}, "sites": [["Ta", "2d", "1/3", "2/3", 0.2534], ["C", "1a", 0, 0, 0]], "relaxed_in": "r²SCAN", "starting_structure": "a measured one from the Crystallography Open Database"}, "values": {"replaces": "Ta", "heat_of_solution_from_its_element_eV": 1.79, "chemical_potential_of_the_replaced_atom_for_that_heat_from_its_element_eV": -0.64, "heat_of_solution_at_saturation_eV": 1.79, "change_of_volume_Å3_per_solute_atom": -3.7, "solute_moment_μB": 2.9}, "ground_state": {"method": "r²SCAN", "program": "dft", "energy_above_hull_meV_per_atom": 0, "magnetic_order": "none"}, "notes_on_the_results": {"notes": ["Its heat of solution on Ta is 1.79 eV, counted from ferromagnetic bcc Fe (space group Im-3m). That is for the growth of the host that favours the solute most, with a chemical potential, counted from the element at 0 K, of −0.64 eV for Ta, in equilibrium with solid Ta₄C₃ from our own calculations. It would be 4.83 eV on C, in the growth that favours each. So those differences aren't site preferences. In a growth in which the host is poorest in Ta, the Fe prefers the site of Ta to that of C by 4.32 eV. In a growth in which the host is poorest in C, the Fe prefers the site of Ta to that of C by 2.40 eV. None of the compounds of Fe that were calculated would form first in that growth, so the heat at saturation is the same. The higher that is, the less dissolves. r²SCAN puts the magnetic metal Fe too low in energy beside many of its compounds, so a heat that is counted from it may be some tenths of an eV too high, above all where the solute loses its moment.", "Relaxing moves the nearest atoms: 3 C by under 0.01 Å on average. By the cell's stress and the host's bulk modulus, each atom of Fe would shrink the crystal by 3.7 Å³, or 27% of a mean atom's volume. For the fixed cell's strain, 0.01 eV has been taken off its energy there. The Fe has a moment of 2.91 μB. A real solute's may fluctuate or be screened, which this calculation can't show, and its size and heat depend on it. The cell has a net moment of 3.17 μB, along the solute's.", "The remaining notes are on the crystal's structure and ground state.", "Learned potentials relaxed some other structures of this formula and put them higher, and DFT didn't calculate them, so one may still be lower."]}, "run_times": {"this_property": ["Choice of a supercell: 4 s on 16 vCPUs (Intel Xeon).", "r²SCAN single point, 3 runs (3 atoms, 4,374 k-points): 35 to 93 s each on 4 vCPUs, summing to 2.8 min.", "r²SCAN single point, 4 runs (54 atoms): from 43 s (3×3×3 k-mesh, spin-polarised) to 4.1 min (243 k-points, spin-polarised) on 16 vCPUs (AMD EPYC), summing to 6.7 min.", "r²SCAN relaxation in a fixed cell, 7 runs (54 atoms, 3×3×3 k-mesh): from 28 s (3 steps) to 81 s (spin-polarised, 5 steps) on 16 vCPUs (AMD EPYC), summing to 5.8 min.", "Together these used 3.6 vCPU-hours.", "Its runs, timed or not, include those on the perfect crystal, but not any shared ones behind its elements' energies and its competing phases."]}}